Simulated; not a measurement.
{"formula": "Cr2(CN2)3", "space_group": "R-3c", "property": "orbital make-up of the electronic states", "method": {"name": "r²SCAN, with Löwdin's projections of the states", "program": "our DFT code", "known_error": "In our tests on 61 crystals, our DFT code and VASP agreed within 0.05 eV on a centre and 1 point on a share nine times in ten, but another choice of orbitals often changes a share by 10 to 60% of itself, and typically moves a centre by 0.1 eV, or by 0.3 for an early metal's d and 0.7 for a metal's p."}, "notes": ["Our DFT code projects the states on free atoms' orbitals, made orthogonal by Löwdin's method, and our own script averages over energy, so counts and shares are approximate.", "A shell's centre is the mean energy of the middle 80% of its filled states, over all its element's atoms, and its marks are the means around their 10% and 90% points. Its count includes its share of the bonds, so a formally empty shell has one too.", "What a shell has below the lowest energy that is counted, as in the 2s bands of N, O and F, is left out, so its count can be short.", "Energies are from the valence-band top, and states are counted down to −12 eV. A shell may have gaps between its marks, so its centre is a mean and needn't be a level. Weight in a distant band can pull a mark far out, and the centre too.", "The shares of the highest filled and the lowest empty state are means over any states that are degenerate with them. Those within 0.3 eV can differ, since a flatter band nearby can outweigh that state.", "The rest of the states lies in shells that aren't named, such as most elements' outer s, or in no orbital, as between the atoms. Most metals' empty p shells aren't projected on, so their neighbours' counts and shares take in part of that weight.", "The remaining notes are on the crystal's structure and ground state.", "r²SCAN can choose the wrong magnetic order, or give one to a crystal that really has none."], "caution": "The crystal's structure or ground state is in some doubt; see the notes after the results.", "values": {"filled_shells": {"Cr 3d": {"electrons_per_atom": 4.3, "centre_eV": -2.43, "lower_mark_eV": -6.6, "upper_mark_eV": -0.6}, "C 2p": {"electrons_per_atom": 1.9, "centre_eV": -5.72, "lower_mark_eV": -7.1, "upper_mark_eV": -3.3}, "N 2p": {"electrons_per_atom": 3.9, "centre_eV": -4.62, "lower_mark_eV": -7.9, "upper_mark_eV": -1.3}}, "shares_within_0.3_eV_of_the_valence_band_top_percent": {"N 2p": 51, "Cr 3d": 41, "C 2p": 4, "the rest": 3}, "shares_within_0.3_eV_of_the_conduction_band_bottom_percent": {"Cr 3d": 52, "N 2p": 27, "C 2p": 14, "the rest": 6}, "shares_of_the_highest_filled_state_percent": {"N 2p": 58, "Cr 3d": 35, "C 2p": 4, "the rest": 3}, "shares_of_the_lowest_empty_state_percent": {"Cr 3d": 53, "N 2p": 26, "C 2p": 16, "the rest": 5}, "other_spins_edge_below_the_valence_band_top_eV": 0.93, "other_spins_edge_above_the_conduction_band_bottom_eV": 0.23, "top_and_bottom_have_opposite_spins": false}, "structure": {"cell": {"a": 5.497, "c": 27.956}, "sites": [["Cr", "12c", 0, 0, 0.1653], ["C", "18e", 0.3166, 0, 0.25], ["N", "36f", 0.0018, 0.381, 0.5405]], "relaxed_in": "r²SCAN", "starting_structure": "a calculated one from the Materials Project"}, "ground_state": {"method": "r²SCAN", "program": "our DFT code", "energy_above_hull_meV_per_atom": 51, "magnetic_order": "ferromagnetic"}, "notes_on_the_results": {"notes": ["The remaining notes are on the crystal's structure and ground state.", "Without a U, the gap in r²SCAN of a compound with moments on an open d shell can be several times too narrow."]}, "run_times": {"this_property": ["Our DFT code, r²SCAN single point with density of states (22 atoms, 6×6×6 k-mesh, 12×12×12 k-mesh for the density of states, spin-polarised): 57 s on 16 vCPUs (AMD EPYC)."]}}